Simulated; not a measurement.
{"formula": "RbPuSnS3", "space_group": "P2_1/m", "property": "relaxed structure and formation energy", "method": {"name": "r²SCAN+rVV10", "program": "dft", "known_error": "On compounds of Pa to Cm in our tests, with or without rVV10, it missed over 50 measured formation enthalpies by 0.07 to 0.08 eV per atom and 147 volumes by 2.2% on average."}, "notes": ["A learned potential took the relaxation's first steps, and DFT finished it. No distortion of lower symmetry was looked for, except any that an order of spins or orbitals brings, so the crystal may be unstable against one.", "The values with spin–orbit coupling rest on a further run, with no atom moved and the spins started along c. All the others leave it out. With Pa to Cm we haven't tested the coupling's effect on the formation energy against measurement, and it can differ much between functionals and between programs.", "The hull is built from a list of measured and predicted phases of these elements, in the same method. Most of those were relaxed by a learned potential and then loosely by DFT, which in a few left the potential's cell as it was.", "In our tests the cohesive energies of Th to Cm missed by up to 1 eV per atom.", "The density takes Pu's mass number as 244.", "A label such as S1 counts that element's sites, in the structure's order.", "Our list of phases has no other structure of this formula, so none was compared.", "A partly filled 5f shell has several states in r²SCAN, and a calculation can end in one that is up to 0.1 eV per atom above the lowest, with another gap and another ranking of the magnetic orders.", "The moments on plutonium are the spins alone, without the orbital moment, which opposes the spin and is usually as large or larger. The real moments on plutonium, and their order, may be quite different, or they may vanish. With five 5f electrons plutonium's real moment is about 1 μB at most, and with six it is zero, so a larger spin here doesn't mean a larger real moment.", "Plutonium has no stable isotope, so this crystal is radioactive.", "With spin–orbit coupling a gap in r²SCAN+rVV10 is usually too narrow, so it needn't be nearer the real one than the gap without.", "r²SCAN+rVV10 can choose the wrong magnetic order, or give one to a crystal that really has none."], "caution": "Some of these results are doubtful; see the notes after them.", "structure": {"cell": {"a": 8.36, "b": 4.083, "c": 11.329, "beta": 107.1}, "sites": [["Rb", "2e", 0.2175, 0.25, 0.2529], ["Pu", "2e", 0.6393, 0.25, 0.15], ["Sn", "2e", 0.1559, 0.25, 0.5623], ["S", "2e", 0.1158, 0.25, 0.7745], ["S", "2e", 0.5976, 0.25, 0.8997], ["S", "2e", 0.6381, 0.25, 0.3997]], "relaxed_in": "r²SCAN+rVV10", "before_relaxation": {"source": "a calculated one from the Alexandria database", "space_group": "P2_1/m", "cell": {"a": 8.428, "b": 4.098, "c": 11.661, "beta": 107.72}, "sites": [["Rb", "2e", 0.2081, 0.25, 0.2383], ["Pu", "2e", 0.6366, 0.25, 0.1459], ["Sn", "2e", 0.1652, 0.25, 0.5718], ["S", "2e", 0.1223, 0.25, 0.7806], ["S", "2e", 0.5929, 0.25, 0.9048], ["S", "2e", 0.6276, 0.25, 0.3848]]}}, "values": {"formation_energy_eV_per_atom": -1.434, "energy_above_hull_meV_per_atom": 42, "cohesive_energy_eV_per_atom": 4.31, "band_gap_eV": 0.65, "gap_is_direct": false, "least_direct_gap_eV": 0.7, "density_g_per_cm3": 4.89, "volume_Å3_per_atom": 30.8, "magnetic_order": "ferromagnetic", "kind_of_order_is_decided_in_this_method": false, "net_moment_μB_per_formula_unit": 5.0, "formation_energy_with_spin_orbit_eV_per_atom": -1.417, "band_gap_with_spin_orbit_eV": 0.47, "dimensions_of_bonding": 3, "is_polar": false, "nearest_neighbours_Å": {"Sn–S": 2.52, "Pu–S": 2.75, "Rb–S": 3.34}, "neighbours": {"Rb": "5 S (2 at 3.34, 2 at 3.39 and 1 at 3.42 Å)", "Pu": "6 S at 2.75 to 2.84 Å [PuS₆ octahedron, angles 85 to 100°]", "Sn": "3 S (1 at 2.52 and 2 at 2.62 Å) [SnS₃ trigonal pyramid]", "S1": "1 Sn at 2.52 Å, 2 Pu at 2.84 Å and 2 Rb at 3.39 Å", "S2": "3 Pu (1 at 2.75 and 2 at 2.78 Å) and 2 Rb at 3.34 Å", "S3": "2 Sn at 2.62 Å, 1 Pu at 2.83 Å and 1 Rb at 3.42 Å"}, "shortest_distances_of_other_pairs_Å": {"Sn–Sn": 3.29, "Rb–Sn": 3.69, "Pu–Sn": 3.8}, "lowest_mixture_of_other_formulas": [{"formula": "RbPuS2", "space_group": "R-3m", "share_of_atoms": 0.667, "formation_energy_eV_per_atom": -1.953, "structure_is_by_analogy": true}, {"formula": "SnS", "space_group": "Pnma", "share_of_atoms": 0.333, "formation_energy_eV_per_atom": -0.522, "structure_is_from": "the Materials Project"}], "energy_above_that_mixture_meV_per_atom": 42}, "notes_on_the_results": {"notes": ["Through its 6 S, Pu shares edges with 4 Pu and 2 Sn. Through its 3 S, Sn shares edges with 2 Pu, and corners with 2 Sn (Sn–S–Sn 102°). That count leaves out Rb.", "The strongest bonds, judged by their lengths, form a three-dimensional network only if contacts that aren't among the listed neighbours are counted too, of which the shortest is Rb–Sn at 3.69 Å.", "The formation energy is relative to bcc Rb, distorted δ-Pu (not its usual form, antiferromagnetic in r²SCAN+rVV10, unlike the real metal), grey Sn and orthorhombic S₈.", "The magnetic order is undecided, since an order that lay near or below parallel spins in rougher runs has no final run on this structure.", "A distortion to a lower symmetry shifts atoms by up to 0.01 Å, which is averaged out in the structure that is given.", "The band gap is indirect, from the zone-boundary point k = (0, 0, 0.5) to the zone-boundary point k = (0.5, 0.5, −0.5). Both edges of the gap belong to the majority spin. The least direct gap within one spin lies at a point near k = (0.25, 0.01, −0.34). r²SCAN puts the filled 5f levels of plutonium too high and the empty ones too low, so the real gap may be much wider than r²SCAN's. Here k is in the reciprocal axes of the conventional cell.", "Spin–orbit coupling changes the gap by at most a third, and on average narrows the direct gaps by under a third of the least one, so the bands are taken not to be inverted by it."]}, "run_times": {"relaxation_and_ground_state": ["The learned potential PET-OMat, first guess at the structure, which DFT may not use (12 atoms): 9 s on 4 vCPUs (AMD EPYC).", "r²SCAN+rVV10 single point, 6 runs (12 atoms, spin-polarised): from 69 s (36 k-points, light settings) to 1.7 min (24 k-points) on 4 vCPUs (AMD EPYC), summing to 8.5 min.", "r²SCAN+rVV10 single point, 18 runs (spin-polarised): from 23 s (12 atoms, 48 k-points, light settings) to 26 min (48 atoms, 16 k-points, light settings) on 16 vCPUs, summing to 80 min.", "r²SCAN+rVV10 single point (48 atoms, 36 k-points, spin-polarised): 35 min on 32 vCPUs (AMD EPYC).", "r²SCAN+rVV10 relaxation, 4 runs (spin-polarised): from 2.4 min (12 atoms, 144 k-points, 2 steps) to 15 min (24 atoms, 72 k-points, 8 steps) on 16 vCPUs (AMD EPYC), summing to 25 min.", "r²SCAN+rVV10 relaxation, 2 runs (48 atoms, spin-polarised): 45 min (36 k-points, 4 steps) and 1.9 h (18 k-points, 6 steps) on 32 vCPUs (AMD EPYC).", "r²SCAN+rVV10 relaxation, with its SCF unconverged, 2 runs (48 atoms, spin-polarised): 8.2 min (18 k-points) and 39 min (36 k-points) on 16 vCPUs.", "r²SCAN+rVV10 single point, with its SCF unconverged (48 atoms, 36 k-points, spin-polarised): 13 min on 16 vCPUs (AMD EPYC).", "r²SCAN+rVV10 single point with band energies, 3 runs (12 atoms, spin-polarised): from 76 s (36 k-points, bands at 18 k-points) to 4.9 min (112 k-points, bands at 52 k-points) on 16 vCPUs (AMD EPYC), summing to 10 min.", "r²SCAN+rVV10+SOC single point with band energies, 2 runs (12 atoms, 36 k-points): 10 min (bands at 18 k-points) and 17 min (with a search for the band edges over many further k-points) on 16 vCPUs (AMD EPYC).", "Together these used 158 vCPU-hours."]}}